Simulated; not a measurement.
{"formula": "CsTi2OSe2", "space_group": "P4/mmm", "property": "band gap", "method": {"name": "HSE06, without phonons or spin–orbit coupling", "program": "dft", "known_error": "In our tests HSE06 left no gap in two magnets that are measured to have one of about 1 eV or more."}, "notes": ["The calculation keeps the crystal's symmetry, so it could miss a gap that needs orbitals or charges to order, or atoms to pair.", "The remaining notes are on the crystal's structure and ground state.", "Without a U, r²SCAN can turn an insulating sulfide or selenide with moments into a metal, as r²SCAN did GaV₄S₈ in our tests, though most such metals had no gap in HSE06 either.", "r²SCAN can give a metal moments that are too large, or that the real one lacks, and can choose the wrong order."], "values": {"band_gap_eV": 0.0, "sizes_of_the_largest_moments_within_atomic_spheres_μB": {"Ti": 0.76}}, "structure": {"cell": {"a": 4.096, "c": 8.028}, "sites": [["Cs", "1a", 0, 0, 0], ["Ti", "2e", 0, 0.5, 0.5], ["O", "1b", 0, 0, 0.5], ["Se", "2h", 0.5, 0.5, 0.2825]], "relaxed_in": "r²SCAN", "starting_structure": "a calculated one, made by putting other elements into a structure from the Materials Project or the Crystallography Open Database and relaxing it with the learned potential PET-OMat"}, "ground_state": {"method": "r²SCAN", "program": "dft", "energy_above_hull_meV_per_atom": 0, "band_gap_eV": 0.0, "magnetic_order": "antiferromagnetic"}, "notes_on_the_results": {"notes": ["The valence and conduction bands overlap, by at least 0.64 eV."]}, "run_times": {"this_property": ["HSE06 single point with band energies, 2 runs (24 atoms, 36 k-points, bands at 9 k-points, spin-polarised): 2.0 to 2.2 min each on 32 vCPUs (Intel Xeon).", "PBEsol+U single point, 2 runs (24 atoms, 4 k-points, spin-polarised): 12 to 19 s each on 4 vCPUs (Intel Xeon).", "PBEsol+U search for the lowest filling of the orbitals (24 atoms, 4 k-points, spin-polarised, light settings): 2.1 min on 4 vCPUs (Intel Xeon).", "Together these used 2.4 vCPU-hours."]}}